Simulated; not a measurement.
{"formula": "NbNiRuCu", "space_group": "Pmmm", "property": "relaxed structure and formation energy", "method": {"name": "r²SCAN", "program": "dft", "known_error": "On alloys and other crystals with few anions or none in our tests, it missed measured formation enthalpies by 0.05 eV per atom and volumes by 1.5% on average. Its competing phases and elements may have used any of our builds. Put on one zero, their energies agreed within 0.13 meV per atom in nine of ten, but about one magnetic run in fifty ended in another state."}, "notes": ["A learned potential took the relaxation's first steps, and DFT finished it. No distortion of lower symmetry was looked for, except any that an order of spins or orbitals brings, so the crystal may be unstable against one.", "The hull is built from a list of measured and predicted phases of these elements, in the same method. Most of those were relaxed by a learned potential and then loosely by DFT, which in a few left the potential's cell as it was.", "In our tests the cohesive energies of 22 transition metals missed by 0.4 eV per atom on average, and a compound carries its elements' errors in proportion.", "The states at the Fermi level are averaged over about 0.1 eV.", "Our list of phases has no other structure of this formula, so none was compared."], "values": {"formation_energy_eV_per_atom": -0.171, "energy_above_hull_meV_per_atom": 46, "cohesive_energy_eV_per_atom": 5.49, "band_gap_eV": 0.0, "states_at_fermi_level_per_eV_per_atom": 0.21, "unenhanced_sommerfeld_coefficient_mJ_per_K2_per_mol_of_atoms": 0.49, "density_g_per_cm3": 9.94, "volume_Å3_per_atom": 13.2, "magnetic_order": "none", "dimensions_of_bonding": 3, "is_polar": false, "nearest_neighbours_Å": {"Nb–Ru": 2.58, "Ni–Cu": 2.58}, "neighbours": {"Nb": "4 Ru at 2.58 Å, 4 Ni at 2.66 Å and 4 Cu at 2.74 Å [cuboctahedron]", "Ni": "4 Cu at 2.58 Å, 4 Nb at 2.66 Å and 4 Ru at 2.74 Å [cuboctahedron]", "Ru": "4 Nb at 2.58 Å, 4 Cu at 2.66 Å and 4 Ni at 2.74 Å [cuboctahedron]", "Cu": "4 Ni at 2.58 Å, 4 Ru at 2.66 Å and 4 Nb at 2.74 Å [cuboctahedron]"}, "shortest_distances_of_other_pairs_Å": {"Nb–Nb": 3.52, "Ni–Ni": 3.52, "Ru–Ru": 3.52, "Cu–Cu": 3.52}, "lowest_mixture_of_other_formulas": [{"formula": "NbNi3", "space_group": "Pmmn", "share_of_atoms": 0.333, "formation_energy_eV_per_atom": -0.281, "structure_is_from": "the Materials Project"}, {"formula": "Nb3Ru5", "space_group": "Pbam", "share_of_atoms": 0.333, "formation_energy_eV_per_atom": -0.292, "structure_is_from": "our own calculations"}, {"formula": "Cu", "share_of_atoms": 0.25}, {"formula": "NbRu", "space_group": "Immm", "share_of_atoms": 0.083, "formation_energy_eV_per_atom": -0.309, "structure_is_by_analogy": true}], "energy_above_that_mixture_meV_per_atom": 46}, "structure": {"cell": {"a": 3.516, "b": 3.769, "c": 3.985}, "sites": [["Nb", "1a", 0, 0, 0], ["Ni", "1d", 0.5, 0, 0.5], ["Ru", "1f", 0.5, 0.5, 0], ["Cu", "1g", 0, 0.5, 0.5]], "relaxed_in": "r²SCAN", "before_relaxation": {"source": "a calculated one from the Alexandria database", "space_group": "Pmmm", "cell": {"a": 3.578, "b": 3.8, "c": 4.017}, "sites": [["Nb", "1a", 0, 0, 0], ["Ni", "1d", 0.5, 0, 0.5], ["Ru", "1f", 0.5, 0.5, 0], ["Cu", "1g", 0, 0.5, 0.5]]}}, "notes_on_the_results": {"notes": ["The formation energy is relative to bcc Nb, ferromagnetic fcc Ni, hcp Ru and fcc Cu.", "No lower state came from starting with parallel or opposed spins.", "Its electrons could fill whole bands, but these overlap the next by at least 1.90 eV."]}, "run_times": {"relaxation_and_ground_state": ["The learned potential PET-OMat, first guess at the structure, which DFT may not use (4 atoms): 8 s on 4 vCPUs (AMD EPYC).", "r²SCAN single point, 11 runs: from 10 s (4 atoms, 180 k-points, spin-polarised) to 34 s (8 atoms, 320 k-points, spin-polarised, light settings) on 4 vCPUs (Intel Xeon), summing to 3.5 min.", "r²SCAN relaxation (4 atoms, 686 k-points, 6 steps): 19 s on 4 vCPUs (Intel Xeon).", "r²SCAN relaxation (4 atoms, 4,004 k-points, 4 steps): 8 s on 16 vCPUs (AMD EPYC).", "r²SCAN single point with band energies (4 atoms, 784 k-points, bands at 615 k-points): 21 s on 4 vCPUs (Intel Xeon).", "Together these used 19 vCPU-minutes."]}}